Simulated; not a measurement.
{"formula": "Ba4AuTe3", "space_group": "Pmmm", "property": "orbital make-up of the electronic states", "method": {"name": "r²SCAN+rVV10, with Löwdin's projections of the states", "program": "our DFT code", "known_error": "In our tests on 61 crystals, our DFT code and VASP agreed within 0.05 eV on a centre and 1 point on a share nine times in ten, but another choice of orbitals often changes a share by 10 to 60% of itself, and typically moves a centre by 0.1 eV, or by 0.3 for an early metal's d and 0.7 for a metal's p."}, "notes": ["Our DFT code projects the states on free atoms' orbitals, made orthogonal by Löwdin's method, and our own script averages over energy, so counts and shares are approximate.", "A shell's centre is the mean energy of the middle 80% of its filled states, over all its element's atoms, and its marks are the means around their 10% and 90% points. Its count includes its share of the bonds, so a formally empty shell has one too.", "Energies are from the Fermi level, and states are counted down to −12 eV, or −17 for Ba 5p, Te 5s and Te 5p. A shell may have gaps between its marks, so its centre is a mean and needn't be a level. Weight in a distant band can pull a mark far out, and the centre too.", "Densities of states are of both spins, and are converged to about 5%, except beside narrow peaks and in dips. Those at the Fermi level are averaged over about 0.1 eV, so beside a steep edge they take in its tail.", "The rest of the states lies in shells that aren't named, such as most elements' outer s, or in no orbital, as between the atoms. Most metals' empty p shells aren't projected on, so their neighbours' counts and shares take in part of that weight.", "The empty d shell of Ba is projected on for the shares, and not for the counts.", "The d shell of Ba is wide enough to take in part of the neighbours' states, so its weight at the Fermi level can be too high.", "These states are calculated without spin–orbit coupling, which would split Au 5d, Ba 5p and Te 5p."], "caution": "The crystal's structure or ground state is in some doubt; see the notes after the results.", "values": {"filled_shells": {"Ba 5p": {"electrons_per_atom": 6.0, "centre_eV": -14.55, "lower_mark_eV": -14.8, "upper_mark_eV": -14.2}, "Au 5d": {"electrons_per_atom": 9.9, "centre_eV": -4.72, "lower_mark_eV": -4.8, "upper_mark_eV": -4.6}, "Te 5s": {"electrons_per_atom": 1.9, "centre_eV": -11.36, "lower_mark_eV": -12.5, "upper_mark_eV": -11.2}, "Te 5p": {"electrons_per_atom": 5.4, "centre_eV": -3.04, "lower_mark_eV": -3.7, "upper_mark_eV": -2.6}}, "states_at_the_fermi_level_per_eV_per_atom": 0.46, "mean_states_per_eV_per_atom_in_ranges_from_the_fermi_level": {"−1.5 to 0 eV": 0.083, "−0.3 to 0 eV": 0.31, "0 to 0.3 eV": 0.81, "0 to 1.5 eV": 0.63}, "shares_at_the_fermi_level_percent": {"Ba 5d": 72, "Te 5p": 4, "Te 5s": 1, "Au 5d": 1, "the rest": 23}, "states_at_the_fermi_level_per_eV_per_atom_of_its_element": {"Ba 5d": 0.66, "Au 5d": 0.022, "Te 5s": 0.01, "Te 5p": 0.047}}, "structure": {"cell": {"a": 4.893, "b": 6.953, "c": 9.825}, "sites": [["Ba", "1a", 0, 0, 0], ["Ba", "1c", 0, 0, 0.5], ["Ba", "2t", 0.5, 0.5, 0.2432], ["Au", "1e", 0, 0.5, 0], ["Te", "1g", 0, 0.5, 0.5], ["Te", "2s", 0.5, 0, 0.2493]], "relaxed_in": "r²SCAN+rVV10", "starting_structure": "a calculated one from the Open Quantum Materials Database"}, "ground_state": {"method": "r²SCAN+rVV10", "program": "our DFT code", "energy_above_hull_meV_per_atom": 93, "magnetic_order": "ferromagnetic", "kind_of_order_is_decided_in_this_method": false}, "notes_on_the_results": {"notes": ["Within 1.5 eV of the Fermi level the density of states, per eV and atom and averaged over about 0.1 eV, is highest (1.01) at +0.30 eV. It stays above half of that from +0.03 to +0.72 eV. Unaveraged, it is under 0.002, as in a gap or a very light band, from about −2.18 to −0.63 eV.", "The remaining notes are on the crystal's structure and ground state.", "The crystal's relaxation began in space group Pm with 8 atoms in the primitive cell, and ended within 0.03 Å of the higher symmetry of space group Pmmm.", "The magnetic order is undecided, since no order with opposed spins was tried. DFT often gives a metal weak moments that the real one lacks, so this one's may not be real."]}, "run_times": {"this_property": ["Our DFT code, r²SCAN+rVV10 single point with density of states, 2 runs (8 atoms, 140 k-points, 980-point k-mesh for the density of states, spin-polarised): 10 to 11 min each on 16 vCPUs (Intel Xeon).", "Of these, the runs added for the analysis of the shells (methods run: r²SCAN+rVV10) used 2.8 vCPU-hours.", "Of these, the runs added for the analysis of the Fermi level (methods run: r²SCAN+rVV10) used 2.9 vCPU-hours.", "A calculation may also rest on runs that weren't added for it."]}}